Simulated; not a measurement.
{"formula": "MgTi2Co2Ir2Al", "space_group": "P-4m2", "property": "Mössbauer parameters", "of": {"nucleus": "193Ir"}, "method": {"name": "r²SCAN", "program": "dft", "known_error": "These runs use the DFT code's usual PAW data, as the ground state did."}, "notes": ["The hyperfine field rests on the calculated magnetic order, leaves out its orbital and dipolar parts, which can be as large, and isn't given as a value. It has hardly been tested at this nucleus, and may be several times off.", "Spin–orbit coupling is left out, which can move the gradients at and beside Ir. In our tests it moved some heavy elements' by next to nothing, and Bi's in Bi₂Se₃ by over half.", "The gradients are those of the magnetic state, whose order, uneven filling of the orbitals or slight distortion can give a site a gradient or an asymmetry that the structure's symmetry forbids.", "The remaining notes are on the crystal's structure and ground state.", "r²SCAN puts the magnetic metals Cr, Fe and Co too low in energy beside many of their compounds, so one that has been made can seem unstable, most of all where that element is among its competing phases.", "r²SCAN can give a metal moments that are too large, or that the real one lacks, and can choose the wrong order."], "values": {"sites": {"Ir": {"isomer_shift_mm_per_s": 1.42, "quadrupole_splitting_mm_per_s": 0.78, "Vzz_1e21_V_per_m2": 4.65, "asymmetry": 0.76, "Vzz_axis": "at right angles to c", "contact_hyperfine_field_T": null}}}, "structure": {"cell": {"a": 4.263, "c": 6.03}, "sites": [["Mg", "1a", 0, 0, 0], ["Ti", "1b", 0.5, 0.5, 0], ["Ti", "1d", 0, 0, 0.5], ["Co", "2g", 0, 0.5, 0.2555], ["Ir", "2g", 0, 0.5, 0.7438], ["Al", "1c", 0.5, 0.5, 0.5]], "relaxed_in": "r²SCAN", "starting_structure": "a calculated one from the Open Quantum Materials Database"}, "ground_state": {"method": "r²SCAN", "program": "dft", "energy_above_hull_meV_per_atom": 17, "magnetic_order": "antiferromagnetic"}, "notes_on_the_results": {"notes": ["The parameters are for atoms at rest. Velocities are for the γ ray of 73 keV. The splitting has the sign of eQVzz, for the ground level's tabulated quadrupole moment Q of +751 mb (Stone, IAEA, INDC(NDS)-0833, 2021).", "At Ir, a coarser mesh of k-points changes the quadrupole splitting by 0.09 mm/s.", "At Ir the calculation gives a contact hyperfine field of size 16.6 T.", "By Löwdin's projections in the DFT code, Ir's d orbitals hold 8.18 electrons, and dxy + dx²−y² − (dxz + dyz)/2 − dz² is −0.05, with z along the axis of Vzz. These counts move charge from anions to cations, so they compare only between sites with like neighbours, and to about 0.03 electron. A positive imbalance makes Vzz more positive, but uneven p orbitals, which aren't counted, often outweigh it.", "The isomer shift is against Ir metal, from the density at the nucleus by a straight line that is fitted to the measured shifts of 7 sites. So few sites make the known error itself unsure, and five of them are complex ions, which we calculated in salts of our own choice."]}, "run_times": {"this_property": ["r²SCAN single point with electric field gradients (16 atoms, 896 k-points, spin-polarised): 4.1 min on 16 vCPUs (Intel Xeon).", "r²SCAN single point with electric field gradients on a coarser k-mesh as a check (16 atoms, 392 k-points, spin-polarised): 2.1 min on 16 vCPUs (Intel Xeon).", "r²SCAN single point (16 atoms, 400 k-points, spin-polarised): 2.2 min on 16 vCPUs (AMD EPYC).", "Together these used 2.2 vCPU-hours."]}}